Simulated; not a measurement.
{"formula": "KEuSiS4", "space_group": "P2_1/m", "property": "magnetic moments under pressure", "method": {"name": "r²SCAN, from cells of slightly less and more volume with the shape and atoms relaxed, at 0 K", "program": "dft", "known_error": "In our tests of r²SCAN on three strongly magnetic metals, the net moment's fall with pressure was within 12% of the measured one in two of them, but three times too small in YFe₂, and in 29 crystals whose d ln m/d ln V was 1 or more, another meta-GGA found no magnetic order in half, and typically differed by a factor of two in the rest."}, "notes": ["The remaining notes are on the crystal's structure and ground state.", "r²SCAN can make the volume of a compound of divalent Eu 5% too small. It also binds trivalent Eu too weakly, by about 0.6 eV for each Eu atom beyond its usual error, in our test against measurement.", "r²SCAN can choose the wrong magnetic order in a metal."], "caution": "Some of these results are doubtful; see the notes after them.", "structure": {"cell": {"a": 6.616, "b": 6.445, "c": 8.693, "beta": 107.23}, "sites": [["K", "2e", 0.2272, 0.25, 0.4363], ["Eu", "2e", 0.2641, 0.25, 0.9451], ["Si", "2e", 0.7223, 0.25, 0.8196], ["S", "2e", 0.9052, 0.25, 0.0653], ["S", "2e", 0.9107, 0.25, 0.6633], ["S", "4f", 0.5051, 0.5021, 0.7783]], "relaxed_in": "r²SCAN", "starting_structure": "a calculated one from the Open Quantum Materials Database"}, "values": {"log_moment_slope_with_log_volume": 0.22, "hydrostatic_bulk_modulus_GPa": 22.4}, "ground_state": {"method": "r²SCAN", "program": "dft", "energy_above_hull_meV_per_atom": 11, "magnetic_order": "ferromagnetic", "kind_of_order_is_decided_in_this_method": false}, "notes_on_the_results": {"notes": ["With 2% less and more volume (steps of 0.02 in ln V), and the shape and atoms relaxed, in the same magnetic order, the pressure changes by +0.46 and −0.43 GPa, which is a bulk modulus of 22.4 GPa. Each 1% of volume changes a by 0.17%, b by 0.40% and c by 0.37%, and the angles too.", "The integral of the spin density's size, which is 1.00 μB per atom, changes by −0.61% when squeezed and by +0.29% when stretched, so d ln m/d ln V is 0.22. The net moment changes by +0.036 and −0.010 μB per formula unit.", "In this method a strain lowers the structure's energy, so it is mechanically unstable, and these results are for it with its symmetry kept.", "The remaining notes are on the crystal's structure and ground state.", "The crystal lies 11 meV per atom above another structure of this formula, a measured one (COD 4319634) in space group P2_1.", "Its Eu has a moment of about 6 μB, which marks it as trivalent, or nearly so. The real trivalent ion has no moment in its ground state, since its orbital moment, which is left out here, cancels its spin. r²SCAN also puts its one empty majority-spin 4f level at or just above the Fermi level, which closes any real gap or makes it far too narrow.", "The magnetic order is undecided, since the lowest states are too close to rank with confidence.", "r²SCAN puts europium's filled 4f states too high, which often closes a gap, and then makes its magnetic order unreliable. In that functional the crystal's electrons nearly fill whole bands, so the real one may well be a semiconductor."]}, "run_times": {"this_property": ["r²SCAN relaxation in a fixed cell, 9 runs (14 atoms, 240 k-points, spin-polarised): from 50 s (3 steps) to 85 s (5 steps) on 16 vCPUs (AMD EPYC), summing to 10 min."]}}